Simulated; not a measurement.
{"material": "amorphous La₄₁Ti₄₀Ta₁₉ oxide", "family": "optical oxide films and glasses", "design": {"base": "La", "second": "Ta", "second_percent": 19, "third": "Ti", "third_percent": 40, "fourth": null, "fourth_percent": 0}, "nominal_atomic_percent": {"La": 14.19, "O": 65.4, "Ta": 6.57, "Ti": 13.84}, "method": "One cell of this glass, which learned potentials quenched from the melt and DFT then relaxed. One cell's values scatter about the glass's. Springs kept the hot anions from pairing. So fast a quench leaves more disorder than a real glass has, and the composition may really crystallise or unmix. VASP then calculated the cells in r²SCAN+rVV10 at one k-point, without spin. A cell counts as relaxed if no force is over 0.15 eV/Å. A learned potential proposes how the ions follow a strain or a field, and directions in which it slides are pinned. That can leave one cell's modulus a fifth too high. The moduli are Voigt's averages, an upper bound. Neighbours are counted within 1.32 times the cation's usual distance to its three nearest anions, and their means are over the cations. The mean bond length averages each kind of bond's median. The formation energy is from the elements' crystals and molecules, whose runs had their own cutoff and k-meshes, with no correction. The electrons' responses are plain r²SCAN's. The spectrum is of independent electrons on a finer mesh, with the empty bands raised by HSE06's shift. Tauc's line is fitted where α is 30,000 to 200,000 per cm, and no gap is given where it ends well below the cells' lowest transitions. The index is at 633 nm, from ε∞ in a finite field, with that spectrum's dispersion.", "check_against_measurements": {"summary": "Against measurements on dense films and bulk glasses of oxides and oxynitrides, this method's mean error, and its root-mean-square error in a change, were: density 1% low and 5% (45 cases); Young's modulus 18% low and 21% (29 cases); index 1% high and 3% (34 cases); dielectric constant κ 3% low and 37% (76 cases); Tauc gap 13% low and 23% (31 cases, and 1 with no value). Over amorphous materials of all sorts, they were 1% high and 2% for 50 bond lengths, and 1% high and 13% for 53 coordination numbers. No formation energy or thermal conductivity was compared.", "properties": {"density": {"bar": "met", "least_change_taken_as_resolved": "12%"}, "Young's modulus": {"bar": "missed, with an error in a change of 21% (23% among films), against a bar of 11% and 64% for predicting no change", "least_change_taken_as_resolved": "26%"}, "refractive index": {"bar": "missed, with an error in a change of 4.1% among films, against a bar of 3.5% and 19% for predicting no change", "least_change_taken_as_resolved": "7%"}, "dielectric constant κ": {"bar": "missed, with an error in a change of 37% (45% among films), against a bar of 15% and 90% for predicting no change", "least_change_taken_as_resolved": "57%"}, "Tauc gap": {"bar": "missed, with an error in a change of 23%, against a bar of 9% and 39% for predicting no change", "least_change_taken_as_resolved": "26%"}, "mean bond length": {"bar": "missed, with an error in a change of 2.7% among films, against a bar of 2% and 22% for predicting no change", "least_change_taken_as_resolved": "4%"}, "mean coordination number": {"bar": "missed, with an error in a change of 13% (15% among films), against a bar of 10% and 69% for predicting no change", "least_change_taken_as_resolved": "17%"}}}, "known_limit": "In the comparison with measurements, five of nine films with much La or Zr had a calculated κ of 1.6 to 1.8 times the measured one, though two of LaLuO₃ had a third too little. So a rise in κ that comes from adding either may not be real.", "atoms_in_the_cell": {"La": 14, "O": 64, "Ta": 6, "Ti": 14}, "density_g_per_cm3": 5.858, "youngs_modulus_gpa": 99.531, "mean_coordination": 6.529, "mean_bond_length_angstrom": 2.23, "formation_energy_ev_per_atom": -3.522, "bulk_modulus_gpa": 85.124, "shear_modulus_gpa": 38.131, "failures": [], "structure_from_the_learned_potential": {"cubic_cell_side_angstrom": 11.014, "positions_angstrom": {"La": [[2.273, 0.413, 6.552], [9.295, 3.096, 5.412], [2.253, 0.243, 2.742], [10.458, 9.174, 1.269], [8.256, 7.555, 5.031], [3.045, 5.05, 7.937], [0.689, 8.777, 8.727], [5.689, 5.895, 2.868], [6.132, 2.029, 3.108], [7.639, 5.223, 8.667], [7.833, 0.928, 9.834], [10.153, 2.58, 1.42], [6.366, 0.184, 6.326], [2.45, 7.336, 1.824]], "O": [[6.921, 8.1, 3.077], [0.568, 4.733, 6.182], [8.424, 9.666, 6.5], [0.315, 0.442, 8.029], [8.493, 4.408, 1.083], [8.963, 5.082, 6.663], [5.547, 2.117, 7.761], [4.155, 3.302, 10.04], [7.225, 7.31, 7.204], [3.089, 9.766, 1.116], [10.009, 5.227, 9.085], [4.131, 7.704, 3.539], [7.297, 3.192, 9.635], [2.849, 9.901, 4.813], [5.316, 10.855, 2.135], [9.382, 9.98, 8.965], [7.007, 2.571, 5.518], [8.746, 1.98, 3.345], [10.784, 0.474, 2.503], [8.572, 1.209, 7.477], [0.099, 6.67, 2.829], [1.747, 4.41, 9.878], [3.572, 2.295, 2.675], [9.972, 0.743, 5.302], [2.843, 4.938, 1.287], [9.04, 7.313, 1.142], [1.525, 2.086, 0.5], [5.738, 3.843, 1.738], [1.095, 6.414, 8.279], [2.493, 1.47, 8.918], [7.568, 7.645, 9.798], [1.781, 1.778, 4.645], [9.737, 9.218, 3.862], [10.898, 4.898, 0.78], [10.551, 6.968, 5.421], [6.205, 6.386, 5.043], [10.54, 4.292, 3.606], [9.747, 7.602, 7.866], [4.973, 7.001, 8.679], [0.817, 10.412, 10.562], [0.771, 7.388, 10.826], [4.328, 10.96, 7.739], [5.041, 0.683, 10.423], [6.347, 5.589, 10.707], [3.385, 3.335, 6.419], [6.628, 9.936, 8.473], [10.12, 1.613, 10.319], [1.804, 7.31, 4.632], [2.341, 4.722, 3.998], [6.259, 9.104, 0.528], [3.668, 6.571, 6.266], [2.678, 8.991, 7.581], [4.592, 1.526, 5.127], [5.013, 3.956, 4.405], [4.342, 8.984, 9.94], [8.249, 5.734, 3.409], [0.337, 9.63, 6.139], [8.501, 10.421, 1.625], [4.602, 7.077, 0.924], [5.079, 8.704, 6.298], [7.449, 1.973, 0.907], [7.31, 10.789, 3.96], [5.607, 4.826, 7.215], [1.123, 9.162, 2.894]], "Ta": [[3.206, 3.025, 4.379], [9.513, 5.812, 2.029], [6.893, 9.752, 2.327], [0.701, 5.556, 4.451], [8.083, 8.72, 8.305], [5.69, 7.368, 10.451]], "Ti": [[0.384, 8.668, 4.61], [4.638, 10.171, 0.376], [3.478, 8.194, 5.093], [5.41, 3.242, 6.201], [5.487, 6.679, 6.602], [4.371, 9.171, 8.058], [6.951, 3.685, 0.401], [0.401, 5.648, 10.198], [10.491, 5.966, 7.303], [4.305, 1.694, 9.088], [0.808, 1.039, 9.91], [2.729, 3.576, 0.241], [9.773, 10.969, 7.035], [9.335, 0.237, 3.631]]}}, "structure_relaxed_by_dft": {"cubic_cell_side_angstrom": 11.022, "positions_angstrom": {"La": [[2.221, 0.409, 6.584], [9.301, 3.108, 5.419], [2.181, 0.28, 2.642], [10.461, 9.15, 1.267], [8.331, 7.544, 5.078], [3.06, 5.032, 7.962], [0.653, 8.768, 8.739], [5.748, 5.907, 2.874], [6.168, 2.027, 3.096], [7.653, 5.289, 8.675], [7.836, 1.003, 9.766], [10.123, 2.572, 1.418], [6.391, 0.219, 6.309], [2.46, 7.324, 1.848]], "O": [[6.978, 8.104, 3.149], [0.52, 4.687, 6.179], [8.419, 9.691, 6.503], [0.296, 0.495, 8.05], [8.477, 4.391, 1.126], [8.939, 5.126, 6.644], [5.595, 2.131, 7.778], [4.137, 3.335, 10.006], [7.181, 7.363, 7.206], [3.138, 9.798, 1.084], [10.018, 5.219, 9.068], [4.178, 7.773, 3.541], [7.313, 3.248, 9.627], [2.508, 9.753, 4.864], [5.368, 10.885, 2.131], [9.388, 9.998, 8.975], [7.022, 2.581, 5.51], [8.758, 1.973, 3.353], [10.796, 0.479, 2.498], [8.593, 1.236, 7.435], [0.105, 6.64, 2.807], [1.722, 4.378, 9.868], [3.579, 2.276, 2.662], [10.032, 0.756, 5.297], [2.784, 4.914, 1.28], [9.011, 7.301, 1.155], [1.512, 2.06, 0.527], [5.738, 3.844, 1.738], [1.095, 6.413, 8.277], [2.485, 1.474, 8.947], [7.528, 7.683, 9.781], [1.816, 1.723, 4.639], [9.853, 9.258, 3.918], [10.867, 4.882, 0.753], [10.652, 6.983, 5.441], [6.202, 6.421, 5.062], [10.533, 4.276, 3.581], [9.701, 7.588, 7.855], [4.949, 6.919, 8.721], [0.783, 10.417, 10.58], [0.756, 7.377, 10.835], [4.31, 0.01, 7.714], [5.062, 0.719, 10.413], [6.401, 5.59, 10.757], [3.422, 3.294, 6.444], [6.617, 9.995, 8.459], [10.121, 1.639, 10.307], [1.84, 7.259, 4.526], [2.329, 4.655, 4.029], [6.26, 9.061, 0.594], [3.64, 6.586, 6.269], [2.666, 9.069, 7.687], [4.621, 1.493, 5.098], [5.026, 3.956, 4.413], [4.441, 9.003, 9.941], [8.268, 5.734, 3.447], [0.265, 9.615, 6.261], [8.532, 10.42, 1.667], [4.587, 7.034, 0.932], [5.016, 8.736, 6.31], [7.473, 1.978, 0.874], [7.351, 10.794, 3.991], [5.63, 4.842, 7.197], [1.146, 9.148, 2.802]], "Ta": [[3.24, 2.975, 4.382], [9.52, 5.797, 2.039], [6.925, 9.744, 2.358], [0.7, 5.527, 4.442], [8.078, 8.769, 8.298], [5.685, 7.354, 10.468]], "Ti": [[0.524, 8.744, 4.647], [4.693, 10.206, 0.389], [3.463, 8.15, 5.094], [5.438, 3.262, 6.208], [5.484, 6.708, 6.615], [4.381, 9.263, 8.078], [6.954, 3.701, 0.396], [0.396, 5.637, 10.199], [10.507, 5.957, 7.296], [4.308, 1.715, 9.075], [0.79, 1.037, 9.918], [2.705, 3.559, 0.226], [9.797, 10.981, 7.016], [9.358, 0.23, 3.643]]}}, "run_times": ["melt and quench on the learned potential PET-MAD-S 1.6 (with VASP's single points, to correct its pressure), 6 runs (98 to 104 atoms): 7,317 to 10,290 s each on 4 vCPUs (AMD EPYC, Intel Xeon).", "r²SCAN+rVV10 relaxation in VASP, 6 runs (98 to 104 atoms): 568 to 9,259 s each on 16 vCPUs (AMD EPYC, Intel Xeon).", "r²SCAN response to a field in VASP, 4 runs (98 to 104 atoms): 1,686 to 4,693 s each on 16 vCPUs (AMD EPYC, Intel Xeon).", "r²SCAN+rVV10 force constants in VASP, 4 runs (98 to 104 atoms): 708 to 1,603 s each on 16 vCPUs (AMD EPYC, Intel Xeon).", "r²SCAN+rVV10 elastic constants in VASP, 5 runs (98 to 104 atoms): 1,871 to 4,397 s each on 16 vCPUs (AMD EPYC, Intel Xeon).", "HSE06 levels in VASP, 4 runs (98 to 104 atoms): 436 to 779 s each on 16 vCPUs (AMD EPYC).", "r²SCAN optical spectrum in VASP, 4 runs (98 to 104 atoms): 1,049 to 1,551 s each on 16 vCPUs (AMD EPYC, Intel Xeon).", "r²SCAN+rVV10 elastic constants in VASP, with no result: 2,099 s on 16 vCPUs (AMD EPYC)."]}